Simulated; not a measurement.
{"formula": "Tl3Cu2O4", "space_group": "C2/c", "property": "relaxed structure and formation energy", "method": {"name": "r²SCAN+U (U = 3 eV on Cu)", "program": "our DFT code", "known_error": "On oxides, oxysalts and halides of mono- and divalent Cu in our tests, each left out of the fit of its elements' energies, it missed measured formation enthalpies by 0.02 eV per atom on average. Its competing phases and elements may have used any of our builds. Put on one zero, their energies agreed within 0.13 meV per atom in nine of ten, but about one magnetic run in fifty ended in another state."}, "notes": ["A learned potential took the relaxation's first steps, and DFT finished it. No distortion of lower symmetry was looked for, except any that an order of spins or orbitals brings, so the crystal may be unstable against one.", "The values with spin–orbit coupling rest on a further run, with no atom moved and the spins started along c. All the others leave it out. In our tests on six compounds, our DFT code and VASP differed by 0.01 eV per atom on average in the coupling's effect on the formation energy.", "The hull is built from a list of measured and predicted phases of these elements, in the same method. Most of those were relaxed by a learned potential and then loosely by DFT, which in a few left the potential's cell as it was.", "The energies of the metals with a U, and of O₂, F₂ and Cl₂, each have a shift that is fitted to measured formation enthalpies.", "A label such as Tl1 counts that element's sites, in the structure's order.", "The formation energy is relative to hcp Tl, Cu's fitted energy and O₂'s fitted energy.", "Our list of phases has no other structure of this formula, so none was compared.", "Its gap is called direct or indirect in the zone of the magnetic cell, which is twice as large as the crystal's primitive cell and folds its bands.", "In our tests on ten oxides and oxychlorides of divalent Cu, the gap in r²SCAN with a U missed measured ones by 0.4 eV on average, and was from 1.0 too narrow to 0.4 too wide.", "r²SCAN+U can choose the wrong magnetic order, or give one to a crystal that really has none.", "Where Cu is beyond divalent, the gap and the moments can be false: r²SCAN with a U gave both to LaCuO₃, whose films are paramagnetic metals (Wang et al., arXiv:2504.07369, 2025)."], "caution": "Some of these results are doubtful; see the notes after them.", "structure": {"cell": {"a": 16.883, "b": 7.128, "c": 5.481, "beta": 109.1}, "sites": [["Tl", "4e", 0, 0.1718, 0.25], ["Tl", "8f", 0.1347, 0.3377, 0.9049], ["Cu", "8f", 0.1883, 0.1085, 0.466], ["O", "8f", 0.1223, 0.0282, 0.6707], ["O", "8f", 0.2489, 0.2797, 0.7228]], "relaxed_in": "r²SCAN+U (U = 3 eV on Cu)", "before_relaxation": {"source": "a calculated one from the Alexandria database", "space_group": "C2/c", "cell": {"a": 17.036, "b": 7.333, "c": 5.56, "beta": 108.45}, "sites": [["Tl", "4e", 0, 0.1726, 0.25], ["Tl", "8f", 0.1348, 0.3337, 0.8994], ["Cu", "8f", 0.188, 0.1079, 0.4592], ["O", "8f", 0.1244, 0.0201, 0.6628], ["O", "8f", 0.2494, 0.2687, 0.7194]]}}, "values": {"formation_energy_eV_per_atom": -0.715, "energy_above_hull_meV_per_atom": 73, "band_gap_eV": 0.42, "gap_is_direct": false, "density_g_per_cm3": 8.57, "volume_Å3_per_atom": 17.32, "magnetic_order": "antiferromagnetic", "kind_of_order_is_decided_in_this_method": true, "net_moment_μB_per_formula_unit": 0.0, "formation_energy_with_spin_orbit_eV_per_atom": -0.671, "band_gap_with_spin_orbit_eV": 0.38, "dimensions_of_bonding": 3, "is_polar": false, "nearest_neighbours_Å": {"Cu–O": 1.88, "Tl–O": 2.47}, "neighbours": {"Tl1": "4 O (2 at 2.66 and 2 at 2.74 Å) and 2 Cu at 3.04 Å [TlO₄, all to one side, with angles of 62, 94, 115 and 136°]", "Tl2": "3 O (1 at 2.47, 1 at 2.48 and 1 at 2.53 Å) [TlO₃, with angles of 66, 76 and 92°; 1 more O at 3.03 Å]", "Cu": "4 O (1 at 1.88, 1 at 1.89 and 2 at 1.91 Å), 1 Cu at 2.84 Å and 1 Tl at 3.04 Å [CuO₄ square, angles 83 to 93°]", "O1": "2 Cu at 1.91 Å (111° apart) and 3 Tl (1 at 2.53, 1 at 2.66 and 1 at 2.74 Å)", "O2": "2 Cu at 1.88 and 1.89 Å (97° apart) and 2 Tl at 2.47 and 2.48 Å"}, "shortest_distances_of_other_pairs_Å": {"Tl–Tl": 3.59}, "lowest_mixture_of_other_formulas": [{"formula": "CuO", "space_group": "C2/c", "share_of_atoms": 0.444, "formation_energy_eV_per_atom": -0.813, "structure_is_from": "the Materials Project"}, {"formula": "Tl4O3", "space_group": "P2_1/m", "share_of_atoms": 0.389, "formation_energy_eV_per_atom": -0.791, "structure_is_from": "the Materials Project"}, {"formula": "Tl2O", "space_group": "R-3m", "share_of_atoms": 0.167, "formation_energy_eV_per_atom": -0.713, "structure_is_from": "the Materials Project"}], "energy_above_that_mixture_meV_per_atom": 73}, "notes_on_the_results": {"notes": ["Through its 4 O, Tl1 shares edges with 2 Tl and 2 Cu, and corners with 4 Tl (Tl–O–Tl 91 to 109°) and 4 Cu. Through its 3 O, Tl2 shares edges with 1 Tl and 1 Cu, and corners with 2 Tl (Tl–O–Tl 91 to 109°) and 4 Cu. Through its 4 O, Cu shares edges with 2 Tl and 1 Cu, and corners with 6 Tl and 2 Cu (Cu–O–Cu 111°).", "The relaxed crystal is itself among the listed phases, one from Alexandria.", "In its magnetic order, a distortion shifts atoms by up to 0.09 Å, which is averaged out in the structure that is given. Before that averaging, half of Cu has 4 O (2 at 1.84, 1 at 1.86 and 1 at 1.87 Å) and half has 4 O (1 at 1.93, 1 at 1.94 and 2 at 1.95 Å).", "Occupations of the d shells' natural orbitals, out of 1 for each spin, with U = 3 eV on Cu: half of Cu, majority 1.00 × 2, 0.99, 0.97, 0.68 and minority 1.00 × 2, 0.99, 0.97, 0.65; half of Cu, majority 1.00 × 2, 0.99, 0.98, 0.97 and minority 1.00 × 2, 0.99, 0.97, 0.42.", "The electrons with a U may settle in several states, and this is the lowest that a search found in this cell.", "Spin–orbit coupling changes the gap by at most a third, and on average narrows the direct gaps by under a third of the least one, so the bands are taken not to be inverted by it. Its band edges weren't searched for again with spin–orbit coupling, so its gap with that may be too wide."]}, "run_times": {"relaxation_and_ground_state": ["The learned potential PET-MAD, first guess at the structure, which DFT may not use (18 atoms): 19 s on 4 vCPUs (AMD EPYC).", "Our DFT code, r²SCAN+U single point, 2 runs (18 atoms, spin-polarised): 17 s (32 k-points) and 2.1 min (360 k-points) on 4 vCPUs (AMD EPYC 9R45).", "Our DFT code, r²SCAN+U single point (18 atoms, 32 k-points, spin-polarised): 3 s on one H100 GPU.", "Our DFT code, r²SCAN+U single point (18 atoms, 320 k-points, spin-polarised): 27 s on 16 vCPUs (AMD EPYC).", "Our DFT code, r²SCAN+U search for the lowest filling of the orbitals, 3 runs (9 k-points, spin-polarised, light settings): from 29 s (18 atoms) to 1.9 min (36 atoms) on 4 vCPUs (Intel Xeon), summing to 4.2 min.", "Our DFT code, r²SCAN+U relaxation (18 atoms, 135 k-points, spin-polarised, 6 steps): 43 s on 16 vCPUs (AMD EPYC).", "Our DFT code, r²SCAN+U single point, 34 runs: from 8 s (18 atoms, 147 k-points, light settings) to 2.1 min (36 atoms, 72 k-points, spin-polarised, light settings) on 16 vCPUs, summing to 28 min.", "Our DFT code, r²SCAN+U single point, 3 runs (18 atoms): from 29 s (64 k-points, light settings) to 43 s (32 k-points, spin-polarised) on 4 vCPUs (Intel Xeon), summing to 1.8 min.", "Our DFT code, r²SCAN+U relaxation, 2 runs (spin-polarised): 43 s (18 atoms, 64 k-points, 6 steps) and 5.5 min (36 atoms, 72 k-points, 10 steps) on 16 vCPUs.", "Our DFT code, r²SCAN+U single point with band energies, 3 runs (36 atoms, spin-polarised): from 80 s (30 k-points, bands at 12 k-points) to 5.3 min (180 k-points, bands at 86 k-points) on 16 vCPUs (Intel Xeon), summing to 11 min.", "Our DFT code, r²SCAN+U+SOC single point with band energies (36 atoms, 30 k-points, bands at 12 k-points): 3.6 min on 16 vCPUs (Intel Xeon).", "Together these used 14 vCPU-hours and 3 s of an H100."]}}